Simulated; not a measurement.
{"molecule": "IrCp(chd)", "what": "The cross section and rate for the ionisation of (1,3-cyclohexadiene)(cyclopentadienyl)iridium by electrons, with its polarisability, in the gas", "formula": "C11H13Ir", "ligands": {"Cp": "cyclopentadienyl", "chd": "1,3-cyclohexadiene"}, "about": "Each species is calculated as one molecule in vacuum, in its lowest form found. Molecules are chosen to fill series, and some have never been made.", "series": ["The ions of MCp(chd), in the gas", "The ions of Ir(chd)X, in the gas", "The ions of IrCpL (L neutral), in the gas"], "method": {"structure": "The lowest form found of the neutral, a singlet, from starts that the learned potential OrbMol-v2 proposed. It was relaxed in ωB97X-D3(BJ), in PySCF.", "cross_section": "The binary-encounter-Bethe (BEB) model of Kim and Rudd (Phys. Rev. A 50, 3954), a formula with no fitted constant, on the binding and kinetic energies of Hartree–Fock orbitals from PySCF 2.15.1. Those are in def2-TZVP. The level with the largest share (83%) of the orbital that ωB97X-D3(BJ)'s ion lacks is moved to ωB97M-V's vertical ionisation energy, as is any that lies above that, and the others keep Hartree–Fock's energies, which are often too deep. The rates depend strongly on those levels, so they're rougher than the peak. It's the total over all the ions that a collision gives, but leaves out excitation followed by autoionisation. Orbitals of like energies are listed together. Atoms beyond Ne have that basis uncontracted, and SBKJC core potentials, after Huo and Kim (Chem. Phys. Lett. 319, 576). Ionisation from those cores is left out.", "on_G₀W₀'s_levels": "The same sum, on ωB97X-D3(BJ)'s orbitals in that basis, with their binding energies from PySCF's G₀W₀ (density-fitted, by analytic continuation), and with no level moved. Each estimates a band of the photoelectron spectrum, without spin–orbit coupling, though beyond about 20 eV a real band often breaks up into satellites. Levels that DFT puts deeper than 40 eV only keep DFT's energies, and are marked so. A level's make-up is Löwdin's, in the free atoms' orbitals.", "dipole_and_polarisability": "ωB97M-V without its VV10 term, in PySCF, with all electrons in x2c-TZVPPall and diffuse functions. The polarisability is the electronic part alone, from the dipole in small static fields."}, "checks_against_measurements": ["On 1 measured peak cross section of a transition metal's compound, BEB on Hartree–Fock's levels is off by 0.30 Å² (2.0%), but that is too few to judge. BEB on G₀W₀'s levels is off by 9.7%.", "The rates, and the cross sections away from the peak, aren't checked.", "On 23 measured first photoelectron bands of transition metals' compounds (mostly closed shells), G₀W₀ is off by a mean of 0.25 eV (2.6%) and at most 0.7 eV, which passes the limit of 5% that was set beforehand. Their deeper levels aren't checked.", "On 16 measured polarisabilities (of hydrides, halides, three metallocenes and OsO4), ωB97M-V is off by a mean of 0.31 Å³ (3.6%), which passes the limit of 6% that was set beforehand, as do its trends. It had no case like this one, so this counts as unchecked."], "vertical_ionisation_energy_eV": {"ωB97M-V": 7.24, "PBE0-D3(BJ)": 7.14, "r²SCAN-D4": 7.08, "B2GP-PLYP-D3(BJ)": 7.28}, "Hartree–Fock_orbitals_[binding_eV,kinetic_eV,electrons]": [[7.6, 35.2, 2, "moved to the ionisation energy"], [8.6, 33.6, 2], [9.9, 53.0, 4], [10.2, 53.2, 2], [10.9, 38.6, 4], [11.5, 34.6, 2], [12.7, 34.9, 4], [13.3, 29.7, 2], [14.7, 35.8, 6], [14.9, 32.2, 2], [15.0, 28.5, 2], [15.6, 33.3, 4], [16.1, 30.5, 2], [16.6, 23.9, 2], [18.0, 34.4, 2], [18.6, 26.3, 2], [19.8, 26.7, 2], [20.5, 35.8, 4], [22.1, 36.6, 4], [26.6, 40.6, 6], [27.3, 37.9, 2], [30.6, 37.7, 2], [32.4, 37.6, 2], [65.9, 59.9, 6], [113.4, 45.7, 2], [305.7, 435.9, 22]], "BEB_cross_section_Å²": {"8 eV": 0.202, "10 eV": 1.04, "12 eV": 2.69, "15 eV": 5.88, "20 eV": 12.2, "30 eV": 21.6, "50 eV": 29.4, "70 eV": 31.0, "100 eV": 30.1, "200 eV": 23.9, "500 eV": 14.0, "1000 eV": 8.52}, "its_peak": {"eV": 74, "Å²": 31.0}, "BEB_rate_coefficient_for_Maxwellian_electrons_m³_per_s": {"kT = 2 eV": {"value": 1.5e-15, "with_the_methods'_highest_and_lowest_ionisation_energies": [1.5e-15, 1.6e-15]}, "kT = 3 eV": {"value": 9.1e-15, "with_the_methods'_highest_and_lowest_ionisation_energies": [9e-15, 9.4e-15]}, "kT = 5 eV": {"value": 4.9e-14, "with_the_methods'_highest_and_lowest_ionisation_energies": [4.9e-14, 5e-14]}, "kT = 10 eV": {"value": 2.3e-13, "with_the_methods'_highest_and_lowest_ionisation_energies": [2.3e-13, 2.3e-13]}}, "on_G₀W₀'s_levels": {"G₀W₀_levels_[binding_eV,kinetic_eV,electrons,make-up]": [[7.2, 40.0, 2, "67% C 2p, 24% Ir 5d"], [7.9, 52.9, 2, "79% Ir 5d"], [8.1, 37.9, 2, "74% C 2p"], [8.4, 49.6, 4, "68% Ir 5d, 24% C 2p"], [10.2, 38.2, 4, "68% C 2p"], [10.7, 37.9, 2, "74% C 2p"], [11.7, 35.1, 4, "74% C 2p"], [12.4, 32.2, 2, "62% C 2p, 26% H 1s"], [13.3, 36.4, 6, "79% C 2p"], [13.6, 31.6, 4, "75% C 2p"], [14.1, 33.9, 4, "65% C 2p, 24% H 1s"], [14.5, 30.1, 2, "74% C 2p"], [15.1, 24.4, 2, "74% C 2p"], [16.2, 35.5, 2, "37% H 1s, 34% C 2p"], [16.8, 26.5, 2, "61% C 2p, 27% H 1s"], [17.7, 27.0, 2, "51% C 2p, 28% H 1s"], [18.1, 36.6, 4, "48% C 2p, 26% C 2s"], [19.2, 37.5, 2, "43% C 2p, 34% C 2s"], [19.6, 37.5, 2, "39% C 2p, 35% C 2s"], [22.7, 41.5, 6, "56% C 2s, 27% C 2p"], [23.5, 38.7, 2, "57% C 2s, 23% C 2p"], [25.9, 38.4, 2, "66% C 2s"], [27.2, 38.0, 2, "60% C 2s, 25% C 2p"], [58.7, 60.7, 4, "98% Ir 5p", "DFT's"], [59.7, 59.9, 2, "97% Ir 5p", "DFT's"], [102.2, 46.7, 2, "95% Ir 5s", "DFT's"], [279.8, 435.5, 22, "99% C 1s", "DFT's"]], "BEB_cross_section_Å²": {"8 eV": 0.196, "10 eV": 1.88, "12 eV": 4.19, "15 eV": 8.63, "20 eV": 16.4, "30 eV": 27.2, "50 eV": 35.4, "70 eV": 36.7, "100 eV": 35.3, "200 eV": 27.6, "500 eV": 16.0, "1000 eV": 9.68}, "its_peak": {"eV": 69, "Å²": 36.7}, "BEB_rate_coefficient_for_Maxwellian_electrons_m³_per_s": {"kT = 2 eV": 2.3e-15, "kT = 3 eV": 1.3e-14, "kT = 5 eV": 6.7e-14, "kT = 10 eV": 2.9e-13}, "agreement": "Its first level, at 7.25 eV, is 1% below ωB97M-V's vertical ionisation energy without its spin–orbit shift. Its peak is 18% above that on Hartree–Fock's levels, and its rate at kT = 3 eV is 46% above theirs."}, "in_ωB97M-V": {"dipole_moment_D": 1.06, "mean_polarisability_Å³": 22.4}, "atoms_in_ωB97X-D3(BJ)_Å": "Ir 0.000 0.000 0.000; C 0.809 0.712 1.996; C -0.310 -0.163 2.170; C 0.029 -1.454 1.636; C 1.355 -1.344 1.091; C 1.838 -0.018 1.329; H 0.861 1.752 2.313; H -1.250 0.096 2.656; H -0.583 -2.353 1.675; H 1.911 -2.146 0.608; H 2.817 0.365 1.045; C -2.479 -0.399 -1.744; C -1.371 -1.185 -2.462; C -0.009 -0.680 -2.004; C 0.254 0.742 -1.955; C -0.780 1.476 -1.285; C -1.852 0.627 -0.810; H -3.146 0.107 -2.465; H -3.115 -1.075 -1.151; H -1.444 -2.260 -2.232; H -1.457 -1.093 -3.560; H 0.838 -1.301 -2.322; H 1.184 1.215 -2.282; H -0.689 2.543 -1.069; H -2.558 1.109 -0.122", "run_times": ["ωB97X-D3(BJ) relaxations of a neutral species, with its vibrations, and its single points in four functionals and with spin–orbit coupling, and its ions at that structure, its Hartree–Fock orbitals and its dipole in small fields, in PySCF (25 atoms): 1,568 s on 16 vCPUs (AMD EPYC).", "ωB97X-D3(BJ) single points of a neutral and its cation, with the neutral's Hartree–Fock orbitals and G0W0 levels, in PySCF (25 atoms): 330 s on 16 vCPUs (Intel Xeon)."]}